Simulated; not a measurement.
{"formula": "Li5GaO4", "space_group": "Pbca", "property": "relaxed structure and formation energy", "method": {"name": "r²SCAN", "program": "dft", "known_error": "On oxides and halides in our tests, it missed measured formation enthalpies by 0.07 eV per atom and volumes by 1% on average. Its competing phases and elements may have used any of our builds. Put on one zero, their energies agreed within 0.13 meV per atom in nine of ten, but about one magnetic run in fifty ended in another state."}, "notes": ["The hull is built from a list of measured and predicted phases of these elements, in the same method. Most of those were relaxed by a learned potential and then loosely by DFT, which in a few left the potential's cell as it was.", "A label such as Li1 counts that element's sites, in the structure's order.", "The formation energy is relative to bcc Li, α-Ga and O₂ molecules.", "The gap in r²SCAN is typically 20 to 30% too narrow, by our tests."], "values": {"formation_energy_eV_per_atom": -2.101, "energy_above_hull_meV_per_atom": 0, "cohesive_energy_eV_per_atom": 4.31, "band_gap_eV": 4.62, "gap_is_direct": true, "least_direct_gap_eV": 4.62, "density_g_per_cm3": 2.97, "volume_Å3_per_atom": 9.42, "magnetic_order": "none", "dimensions_of_bonding": 3, "is_polar": false, "nearest_neighbours_Å": {"Ga–O": 1.84, "Li–O": 1.89}, "neighbours": {"Li1, Li2, Li3 and Li5": "4 O at 1.89 to 2.05 Å [LiO₄, with angles of 92 to 129°]", "Li4": "4 O at 1.90 to 2.16 Å [LiO₄, with angles of 91 to 129°]", "Ga": "4 O (1 at 1.84, 2 at 1.86 and 1 at 1.88 Å) [GaO₄ tetrahedron, angles 103 to 121°]", "O1, O2, O3 and O4": "1 Ga at 1.84 to 1.88 Å and 5 Li at 1.89 to 2.16 Å"}, "shortest_distances_of_other_pairs_Å": {"Li–Li": 2.41, "Li–Ga": 2.5}, "lowest_mixture_of_other_formulas": [{"formula": "Li2O", "space_group": "Fm-3m", "share_of_atoms": 0.6, "formation_energy_eV_per_atom": -1.982, "structure_is_from": "the Materials Project"}, {"formula": "LiGaO2", "space_group": "Pna2_1", "share_of_atoms": 0.4, "formation_energy_eV_per_atom": -2.217, "structure_is_from": "the Materials Project"}], "energy_above_that_mixture_meV_per_atom": -25}, "measured": ["Measured at an unlisted temperature: a = 9.094 Å, b = 9.202 Å and c = 9.173 Å (Naturwissenschaften 55, 297, 1968; COD 1528895). The relaxed volume is 1.9% smaller. In the measured cell, the relaxed fractional coordinates put the farthest atom 0.33 Å from its measured place. One Li atom's nearest neighbours in the measured crystal include O at 1.63 Å, and in the relaxed one those two lie 1.90 Å apart.", "Measured: volume 9.60 Å³/atom (diffraction)."], "structure": {"cell": {"a": 9.046, "b": 9.135, "c": 9.115}, "sites": [["Li", "8c", 0.1032, 0.1568, 0.1184], ["Li", "8c", 0.1044, 0.6465, 0.8729], ["Li", "8c", 0.127, 0.1211, 0.8543], ["Li", "8c", 0.164, 0.1202, 0.3927], ["Li", "8c", 0.1401, 0.6063, 0.6113], ["Ga", "8c", 0.1175, 0.6175, 0.1453], ["O", "8c", -0.0005, 0.7439, 0.0325], ["O", "8c", 0.0131, 0.0049, 0.2497], ["O", "8c", 0.2385, 0.7453, 0.2491], ["O", "8c", 0.2446, 0.5338, 0.0083]], "relaxed_in": "r²SCAN", "before_relaxation": {"source": "a measured one from the Crystallography Open Database", "space_group": "Pbca", "cell": {"a": 9.094, "b": 9.202, "c": 9.173}, "sites": [["Li", "8c", 0.08, 0.16, 0.14], ["Li", "8c", 0.09, 0.65, 0.84], ["Li", "8c", 0.13, 0.12, 0.86], ["Li", "8c", 0.16, 0.11, 0.4], ["Li", "8c", 0.16, 0.59, 0.59], ["Ga", "8c", 0.117, 0.6185, 0.145], ["O", "8c", 0.002, 0.742, 0.04], ["O", "8c", 0.011, 0.005, 0.25], ["O", "8c", 0.236, 0.743, 0.246], ["O", "8c", 0.242, 0.536, 0.012]]}}, "notes_on_the_results": {"notes": ["DFT reaches this structure both by itself and after a learned potential has taken the relaxation's first steps. No distortion of lower symmetry was looked for, except any that an order of spins or orbitals brings, so the crystal may be unstable against one.", "Through their 4 O, Li1, Li2, Li4 and Li5 each share edges with 3 Li and 1 Ga, and corners with 10 Li (Li–O–Li 85 to 174°) and 2 Ga. Through its 4 O, Li3 shares edges with 4 Li, and corners with 8 Li (Li–O–Li 96 to 171°) and 4 Ga. Through its 4 O, Ga shares edges with 4 Li, and corners with 12 Li.", "Another structure of this formula, one built by analogy with a form of Li₅AlO₄, in space group Pmmn, lies 11 meV per atom above the crystal.", "The relaxed crystal is itself among the listed phases, one from the Materials Project, and the Materials Project or the COD lists a sample in its space group.", "No moments survive from a start with parallel spins.", "The band gap is direct, at Γ."]}, "run_times": {"relaxation_and_ground_state": ["The learned potential PET-MAD, first guess at the structure, which DFT may not use (80 atoms): 20 s on 4 vCPUs (AMD EPYC).", "r²SCAN single point, 3 runs (80 atoms): from 17 s (54 k-points) to 22 s (3×3×3 k-mesh, spin-polarised) on 16 vCPUs (AMD EPYC), summing to 58 s.", "r²SCAN relaxation, 2 runs (80 atoms, 3×3×3 k-mesh): 17 s (4 steps) and 17 s (5 steps) on 16 vCPUs (AMD EPYC).", "r²SCAN single point with band energies, 2 runs (80 atoms, 3×3×3 k-mesh): 17 s (bands at 14 k-points) and 29 s (bands at 42 k-points) on 16 vCPUs (AMD EPYC).", "Together these used 38 vCPU-minutes."]}}